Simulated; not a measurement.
{"formula": "MgPtZn", "space_group": "P-6m2", "property": "relaxed structure and formation energy", "method": {"name": "r²SCAN", "program": "our DFT code", "known_error": "On alloys and other crystals with few anions or none in our tests, it missed measured formation enthalpies by 0.05 eV per atom and volumes by 1.5% on average. Its competing phases and elements may have used any of our builds. Put on one zero, their energies agreed within 0.13 meV per atom in nine of ten, but about one magnetic run in fifty ended in another state."}, "notes": ["A learned potential took the relaxation's first steps, and DFT finished it. No distortion of lower symmetry was looked for, except any that an order of spins or orbitals brings, so the crystal may be unstable against one.", "The values with spin–orbit coupling rest on a further run, with no atom moved. All the others leave it out. In our tests on six compounds, our DFT code and VASP differed by 0.01 eV per atom on average in the coupling's effect on the formation energy.", "The hull is built from a list of measured and predicted phases of these elements, in the same method. Most of those were relaxed by a learned potential and then loosely by DFT, which in a few left the potential's cell as it was.", "In our tests the cohesive energies of 22 transition metals missed by 0.4 eV per atom on average, and a compound carries its elements' errors in proportion.", "The states at the Fermi level are averaged over about 0.1 eV.", "The formation energy is relative to hcp Mg, fcc Pt and hcp Zn."], "values": {"formation_energy_eV_per_atom": -0.628, "energy_above_hull_meV_per_atom": 55, "cohesive_energy_eV_per_atom": 3.58, "band_gap_eV": 0.0, "states_at_fermi_level_per_eV_per_atom": 0.27, "unenhanced_sommerfeld_coefficient_mJ_per_K2_per_mol_of_atoms": 0.64, "density_g_per_cm3": 9.98, "volume_Å3_per_atom": 15.79, "magnetic_order": "none", "formation_energy_with_spin_orbit_eV_per_atom": -0.608, "band_gap_with_spin_orbit_eV": 0.0, "states_at_fermi_level_with_spin_orbit_per_eV_per_atom": 0.27, "dimensions_of_bonding": 3, "is_polar": false, "nearest_neighbours_Å": {"Pt–Zn": 2.51, "Mg–Mg": 2.89}, "neighbours": {"Mg": "2 Mg at 2.89 Å, 6 Pt at 2.90 Å and 6 Zn at 2.90 Å", "Pt": "3 Zn at 2.51 Å, 2 Pt at 2.89 Å and 6 Mg at 2.90 Å", "Zn": "3 Pt at 2.51 Å, 2 Zn at 2.89 Å and 6 Mg at 2.90 Å"}, "lowest_mixture_of_other_formulas": [{"formula": "Mg2Pt2Zn", "space_group": "Immm", "share_of_atoms": 0.667, "formation_energy_eV_per_atom": -0.775, "structure_is_from": "Alexandria"}, {"formula": "Mg2PtZn3", "space_group": "R-3m", "share_of_atoms": 0.2, "formation_energy_eV_per_atom": -0.485, "structure_is_from": "Alexandria"}, {"formula": "PtZn3", "space_group": "I4/mmm", "share_of_atoms": 0.133, "formation_energy_eV_per_atom": -0.441, "structure_is_from": "the Materials Project"}], "energy_above_that_mixture_meV_per_atom": 44}, "structure": {"cell": {"a": 4.347, "c": 2.894}, "sites": [["Mg", "1a", 0, 0, 0], ["Pt", "1d", "1/3", "2/3", 0.5], ["Zn", "1f", "2/3", "1/3", 0.5]], "relaxed_in": "r²SCAN", "before_relaxation": {"source": "a calculated one from the Alexandria database", "space_group": "P-6m2", "cell": {"a": 4.391, "c": 2.92}, "sites": [["Mg", "1a", 0, 0, 0], ["Pt", "1d", "1/3", "2/3", 0.5], ["Zn", "1f", "2/3", "1/3", 0.5]]}}, "notes_on_the_results": {"notes": ["The crystal lies 55 meV per atom above another structure of this formula, one built by analogy with a form of MgCoZn, in space group Imma. That structure has a formation energy of −0.683 eV per atom and 16.1 Å³ per atom, and is listed with 6 atoms in its primitive cell. On its own mesh of k-points, that structure's gap is zero in r²SCAN.", "No lower state came from starting with parallel spins."]}, "run_times": {"relaxation_and_ground_state": ["The learned potential PET-MAD, first guess at the structure, which DFT may not use (3 atoms): 9 s on 4 vCPUs (AMD EPYC).", "Our DFT code, r²SCAN single point, 4 runs (3 atoms): from 5 s (216 k-points, spin-polarised) to 14 s (768 k-points, spin-polarised, light settings) on 4 vCPUs (Intel Xeon), summing to 36 s.", "Our DFT code, r²SCAN relaxation, 2 runs (3 atoms): 15 s (1,053 k-points, 5 steps) and 34 s (5,175 k-points, 4 steps) on 4 vCPUs (Intel Xeon).", "Our DFT code, r²SCAN single point with band energies (3 atoms, 1,134 k-points, bands at 344 k-points): 17 s on 4 vCPUs (Intel Xeon).", "Our DFT code, r²SCAN single point with density of states (3 atoms, 3,380 k-points): 17 s on 4 vCPUs (Intel Xeon).", "Our DFT code, r²SCAN+SOC single point with density of states (3 atoms, 3,380 k-points): 13 s on 16 vCPUs (Intel Xeon).", "Together these used 12 vCPU-minutes."]}}